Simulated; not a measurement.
{"formula": "C14H16N2O2", "space_group": "C2/c", "property": "relaxed structure and formation energy", "method": {"name": "r²SCAN+rVV10", "program": "dft", "known_error": "On molecular and organic crystals with hydrogen in our tests, none with a Hubbard U, it put 14 formation energies 0.1 eV per atom below their measured enthalpies, and made volumes 5% too small, on average. Its competing phases and elements may have used any of our builds. Put on one zero, their energies agreed within 0.13 meV per atom in nine of ten, but about one magnetic run in fifty ended in another state."}, "notes": ["The hull is built from a list of measured and predicted phases of these elements, in the same method. Most of those were relaxed by a learned potential and then loosely by DFT, which in a few left the potential's cell as it was.", "The formation energy leaves out zero-point energy, which matters with so much hydrogen, and in our tests those of compounds rich in N–H bonds lay 0.06 to 0.19 eV per atom below their measured enthalpies.", "The cohesive energy is relative to free atoms, and not to free molecules.", "An organic compound can lie far above the hull and still keep, since its bonds change only over high barriers.", "The groups are judged by their atoms' distances, and leave out bonds to metals.", "A label such as C1 counts that element's sites, in the structure's order.", "The formation energy is relative to graphite, H₂ molecules, O₂ molecules and N₂ molecules.", "Our list of phases has no other structure of this formula, so none was compared.", "In a crystal of molecules, the gap in r²SCAN+rVV10 was typically 35 to 45% narrower than by G₀W₀ in our tests."], "values": {"formation_energy_eV_per_atom": -0.152, "energy_above_hull_meV_per_atom": 183, "cohesive_energy_eV_per_atom": 4.88, "band_gap_eV": 3.78, "gap_is_direct": true, "least_direct_gap_eV": 3.78, "density_g_per_cm3": 1.38, "volume_Å3_per_atom": 8.65, "magnetic_order": "none", "covalent_groups_of_non_metals_per_formula_unit": {"C14H16N2O2": 1}, "dimensions_of_bonding": 0, "is_polar": false, "nearest_neighbours_Å": {"H–N": 1.01, "C–H": 1.08, "C–O": 1.37, "C–N": 1.39}, "neighbours": {"C1": "2 H at 1.09 and 1.10 Å (109° apart), 1 O at 1.43 Å and 1 C at 1.50 Å (O–C–C 109°)", "C2": "1 O at 1.37 Å and 2 C at 1.39 and 1.41 Å", "C3": "1 N at 1.39 Å and 2 C at 1.39 and 1.41 Å", "C4, C5, C6 and C7": "1 H at 1.08 to 1.09 Å and 2 C at 1.39 Å (C–C–C 119 to 120°)", "H1": "1 N at 1.01 Å, facing 1 N at 2.58 Å (N–H···N 136°)", "H2, H3, H5, H6, H7 and H8": "1 C at 1.08 to 1.10 Å", "H4": "1 N at 1.01 Å, facing 1 O at 2.26 Å (N–H···O 149°)", "O": "2 C at 1.37 and 1.43 Å (116° apart)", "N": "2 H at 1.01 Å (111° apart) and 1 C at 1.39 Å"}, "lowest_mixture_of_other_formulas": [{"formula": "NH3·H2O", "space_group": "Pbca", "share_of_atoms": 0.412, "formation_energy_eV_per_atom": -0.675}, {"formula": "C", "share_of_atoms": 0.368}, {"formula": "CH4", "space_group": "I-43m", "share_of_atoms": 0.221, "formation_energy_eV_per_atom": -0.258, "structure_is_from": "the Materials Project"}], "energy_above_that_mixture_meV_per_atom": 183}, "structure": {"cell": {"a": 25.75, "b": 5.796, "c": 8.132, "beta": 104.22}, "sites": [["C", "8f", 0.0296, 0.0294, 0.2868], ["C", "8f", 0.0965, 0.1916, 0.9759], ["C", "8f", 0.1076, 0.3822, 0.0863], ["C", "8f", 0.1373, 0.0481, 0.9525], ["C", "8f", 0.1607, 0.4268, 0.1703], ["C", "8f", 0.1901, 0.0957, 0.0379], ["C", "8f", 0.2017, 0.2844, 0.1458], ["H", "8f", 0.0301, 0.4371, 0.0876], ["H", "8f", 0.0415, 0.1891, 0.3587], ["H", "8f", 0.0509, 0.0172, 0.186], ["H", "8f", 0.0733, 0.3833, 0.7111], ["H", "8f", 0.1289, 0.0995, 0.3686], ["H", "8f", 0.1694, 0.4269, 0.7563], ["H", "8f", 0.2218, -0.0153, 0.0175], ["H", "8f", 0.2428, 0.3218, 0.2116], ["O", "8f", 0.0431, 0.1642, 0.8978], ["N", "8f", 0.0653, 0.4779, 0.6035]], "relaxed_in": "r²SCAN+rVV10", "before_relaxation": {"source": "a measured one from the Crystallography Open Database", "space_group": "C2/c", "cell": {"a": 26.33, "b": 5.979, "c": 8.163, "beta": 105.14}, "sites": [["C", "8f", 0.0294, 0.0214, 0.2849], ["C", "8f", 0.0963, 0.194, 0.9739], ["C", "8f", 0.1075, 0.3796, 0.0842], ["C", "8f", 0.1364, 0.0565, 0.9506], ["C", "8f", 0.1597, 0.4225, 0.1685], ["C", "8f", 0.1884, 0.1029, 0.0365], ["C", "8f", 0.1999, 0.2858, 0.1446], ["H", "8f", 0.0353, 0.443, 0.081], ["H", "8f", 0.0407, 0.1586, 0.3471], ["H", "8f", 0.0464, 0.0115, 0.1931], ["H", "8f", 0.0738, 0.406, 0.692], ["H", "8f", 0.1285, 0.0659, 0.3781], ["H", "8f", 0.1678, 0.456, 0.7418], ["H", "8f", 0.2154, 0.0113, 0.0214], ["H", "8f", 0.2347, 0.3171, 0.2014], ["O", "8f", 0.0434, 0.1673, 0.8954], ["N", "8f", 0.0657, 0.4837, 0.6001]]}}, "measured": ["Measured at 120 K: a = 26.330 Å, b = 5.979 Å, c = 8.163 Å and β = 105.14° (Rademeyer et al., Acta Crystallographica E, 2005; COD 2206712). The relaxed volume is 5.2% smaller. In the measured cell, the relaxed fractional coordinates put every atom but H within 0.07 Å of its measured place, and every H within 0.24 Å. A measured place of H is often rough, above all where it was found with X-rays, which hardly see H and put it too near the atom that it is bonded to."], "notes_on_the_results": {"notes": ["DFT reaches this structure both by itself and after a learned potential has taken the relaxation's first steps. No distortion of lower symmetry was looked for, except any that an order of spins or orbitals brings, so the crystal may be unstable against one.", "Its volume ends 5% smaller than in the measured structure from which it began. The calculation leaves out thermal and zero-point expansion.", "The strongest bonds, judged by their lengths, form separate C₁₄H₁₆O₂N₂ groups, and the shortest contact between those is H–H at 1.97 Å. Between atoms other than H it is O–N at 3.17 Å.", "No moments survive from a start with parallel spins.", "The band gap is direct, at a point near k = (0, 0.43, 0). Here k is in the reciprocal axes of the conventional cell."]}, "run_times": {"relaxation_and_ground_state": ["The learned potential PET-MAD, first guess at the structure, which DFT may not use (68 atoms): 20 s on 4 vCPUs (Intel Xeon).", "r²SCAN+rVV10 single point, 2 runs (68 atoms, 15 k-points, spin-polarised): 15 s each on 16 vCPUs (Intel Xeon).", "r²SCAN+rVV10 relaxation, 4 runs (68 atoms): from 22 s (15 k-points, 7 steps) to 37 s (15 k-points, 10 steps) on 16 vCPUs (Intel Xeon), summing to 1.9 min.", "r²SCAN+rVV10 single point with band energies, 2 runs (68 atoms, 15 k-points): 16 s (bands at 19 k-points) and 29 s (bands at 54 k-points) on 16 vCPUs (Intel Xeon).", "Together these used 51 vCPU-minutes."]}}